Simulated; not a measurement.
{"formula": "CuInZrSe3", "space_group": "Cmcm", "property": "relaxed structure and formation energy", "method": {"name": "r²SCAN", "program": "dft", "known_error": "On compounds other than oxides and halides in our tests, it missed measured formation enthalpies by 0.06 eV per atom and volumes by 1.6% on average. Its competing phases and elements may have used any of our builds. Put on one zero, their energies agreed within 0.13 meV per atom in nine of ten, but about one magnetic run in fifty ended in another state."}, "notes": ["A learned potential took the relaxation's first steps, and DFT finished it. No distortion of lower symmetry was looked for, except any that an order of spins or orbitals brings, so the crystal may be unstable against one.", "The hull is built from a list of measured and predicted phases of these elements, in the same method. Most of those were relaxed by a learned potential and then loosely by DFT, which in a few left the potential's cell as it was.", "In our tests the cohesive energies of 22 transition metals missed by 0.4 eV per atom on average, and a compound carries its elements' errors in proportion.", "A label such as Se1 counts that element's sites, in the structure's order.", "Our list of phases has no other structure of this formula, so none was compared.", "r²SCAN puts Cu's and Ag's filled d levels too high, so such a compound's gap is typically 0.6 to 1.1 eV too narrow, and can close."], "caution": "Some of these results are doubtful; see the notes after them.", "structure": {"cell": {"a": 3.845, "b": 14.426, "c": 10.137}, "sites": [["Cu", "4c", 0, 0.4647, 0.25], ["In", "4c", 0, 0.749, 0.25], ["Zr", "4a", 0, 0, 0], ["Se", "4c", 0, 0.0691, 0.25], ["Se", "8f", 0, 0.3716, 0.0532]], "relaxed_in": "r²SCAN", "before_relaxation": {"source": "a calculated one from the Open Quantum Materials Database", "space_group": "Pnma", "cell": {"a": 10.158, "b": 3.841, "c": 14.4}, "sites": [["Cu", "4c", 0.2429, 0.25, 0.2136], ["In", "4c", 0.2603, 0.25, 0.5009], ["Zr", "4c", 0.0146, 0.25, 0.7496], ["Se", "4c", 0.0428, 0.25, 0.1204], ["Se", "4c", 0.261, 0.25, 0.8208], ["Se", "4c", 0.4391, 0.25, 0.1182]]}}, "values": {"formation_energy_eV_per_atom": -0.965, "energy_above_hull_meV_per_atom": 51, "cohesive_energy_eV_per_atom": 4.23, "band_gap_eV": 0.44, "gap_is_direct": true, "least_direct_gap_eV": 0.44, "density_g_per_cm3": 5.98, "volume_Å3_per_atom": 23.43, "magnetic_order": "none", "dimensions_of_bonding": 3, "is_polar": false, "nearest_neighbours_Å": {"Cu–Se": 2.4, "Zr–Se": 2.72, "In–Se": 3.23}, "neighbours": {"Cu": "4 Se (2 at 2.40 and 2 at 2.44 Å) and 4 Zr at 3.22 Å [CuSe₄ tetrahedron, angles 104 to 112°]", "In": "8 Se (2 at 3.23, 4 at 3.29 and 2 at 3.53 Å)", "Zr": "6 Se at 2.72 Å and 4 Cu at 3.22 Å [ZrSe₆ octahedron, angles 86 to 94°]", "Se1": "2 Cu at 2.44 Å (104° apart), 2 Zr at 2.72 Å and 2 In at 3.23 Å", "Se2": "1 Cu at 2.40 Å, 2 Zr at 2.72 Å and 3 In (2 at 3.29 and 1 at 3.53 Å)"}, "shortest_distances_of_other_pairs_Å": {"Cu–In": 3.66, "Cu–Cu": 3.84, "In–In": 3.84, "Zr–Zr": 3.84}, "lowest_mixture_of_other_formulas": [{"formula": "ZrSe2", "space_group": "P-3m1", "share_of_atoms": 0.5, "formation_energy_eV_per_atom": -1.577, "structure_is_from": "the Materials Project"}, {"formula": "InSe", "space_group": "P6_3/mmc", "share_of_atoms": 0.333, "formation_energy_eV_per_atom": -0.682, "structure_is_from": "the Materials Project"}, {"formula": "Cu", "share_of_atoms": 0.167}], "energy_above_that_mixture_meV_per_atom": 51}, "notes_on_the_results": {"notes": ["With a gap as narrow as this crystal's, r²SCAN can put the wrong valley lowest, as it does in Ge.", "The crystal's relaxation began in space group Pnma with 24 atoms in the primitive cell, and ended within 0.03 Å of the higher symmetry of space group Cmcm.", "Through its 4 Se, Cu shares edges with 3 In and 4 Zr, and corners with 2 Cu (Cu–Se–Cu 104°) and 4 In. Through its 8 Se, In shares faces with 2 In, edges with 3 Cu, 4 In and 6 Zr, and corners with 4 Cu and 4 Zr. Through its 6 Se, Zr shares edges with 4 Cu, 6 In and 2 Zr, and corners with 4 In and 2 Zr (Zr–Se–Zr 137°).", "The formation energy is relative to fcc Cu, tetragonal In, ω-Zr (lower in r²SCAN than its usual form) and trigonal Se.", "No moments survive from a start with parallel spins.", "The band gap is direct, at Γ."]}, "run_times": {"relaxation_and_ground_state": ["The learned potential PET-MAD, first guess at the structure, which DFT may not use (24 atoms): 10 s on 4 vCPUs (AMD EPYC).", "r²SCAN single point, 3 runs: from 20 s (12 atoms, 48 k-points, spin-polarised) to 42 s (24 atoms, 20 k-points, spin-polarised) on 4 vCPUs (Intel Xeon), summing to 88 s.", "r²SCAN single point (24 atoms, 96 k-points): 27 s on 16 vCPUs (Intel Xeon).", "r²SCAN relaxation, 5 runs: from 5 s (12 atoms, 80 k-points, 4 steps) to 51 s (24 atoms, 32 k-points, 9 steps) on 16 vCPUs, summing to 1.7 min.", "r²SCAN single point with band energies (12 atoms, 96 k-points, bands at 99 k-points): 21 s on 16 vCPUs (Intel Xeon).", "r²SCAN single point with band energies (12 atoms, 96 k-points, bands at 4 k-points): 17 s on 4 vCPUs (Intel Xeon).", "Together these used 48 vCPU-minutes."]}}